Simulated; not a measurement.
{"formula": "Mn2AsP", "space_group": "P-6m2", "property": "band gap", "method": {"name": "HSE06, without phonons or spin–orbit coupling", "program": "dft", "known_error": "In our tests HSE06 closed several narrow gaps, of up to 0.3 eV, and an optical one of 0.75 eV. A zero can also be false where the real crystal has a lower symmetry."}, "notes": ["The run keeps the crystal's symmetry, so it could miss a gap that needs orbitals or charges to order.", "The remaining notes are on the crystal's structure and ground state.", "r²SCAN can give a metal moments that are too large, or that the real one lacks, and can choose the wrong order.", "r²SCAN's large moments on Mn made several metals' volumes over 5% too large in our tests."], "caution": "The crystal's structure or ground state is in some doubt; see the notes after the results.", "structure": {"cell": {"a": 3.563, "c": 5.678}, "sites": [["Mn", "2g", 0, 0, 0.2636], ["As", "1c", "1/3", "2/3", 0], ["P", "1f", "2/3", "1/3", 0.5]], "relaxed_in": "r²SCAN", "starting_structure": "a calculated one from the Open Quantum Materials Database"}, "values": {"band_gap_eV": 0.0}, "ground_state": {"method": "r²SCAN", "program": "dft", "energy_above_hull_meV_per_atom": 18, "band_gap_eV": 0.0, "magnetic_order": "antiferromagnetic"}, "notes_on_the_results": {"notes": ["The remaining notes are on the crystal's structure and ground state.", "The crystal's relaxation began in space group Pmn2_1 with 8 atoms in the primitive cell, and ended within 0.03 Å of the higher symmetry of space group P-6m2.", "Against the structure on which the magnetic orders were first compared, the lowest one's relaxation strains the crystal by up to 2.2%."]}, "run_times": {"this_property": ["HSE06 single point with band energies (8 atoms, 128 k-points, bands at 10 k-points, spin-polarised): 84 s on 16 vCPUs (AMD EPYC).", "HSE06 single point (8 atoms, 128 k-points, spin-polarised): 20 s on 16 vCPUs (AMD EPYC).", "Together these used 28 vCPU-minutes."]}}